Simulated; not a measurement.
{"formula": "Hf2Zn3Al", "space_group": "Pmm2", "property": "Bader charges", "method": {"name": "r²SCAN, with Bader's analysis of the density", "program": "our DFT code", "known_error": "In our tests on over 100 crystals, our DFT code's and VASP's mean charges of an element differed by 0.01 e in the median, and by about 0.3 e at most, in perchlorates, where our DFT code's match a calculation with all the electrons."}, "notes": ["Sites are numbered by element in the order of the structure's list, and are given only where an element's atoms differ by 0.05 e or more.", "A Bader charge is not an oxidation state: in a salt it's usually smaller, and in an alloy it also counts how the atoms share the space.", "Our own script averages the atoms' charges, and gives any maximum of the density on a bond between two like atoms of a non-metal or metalloid to those atoms.", "Electrons between the atoms, as in an electride, count as an atom's unless the density has a maximum there.", "The values leave out spin–orbit coupling."], "structure": {"cell": {"a": 3.14, "b": 4.295, "c": 7.426}, "sites": [["Hf", "1a", 0, 0, 0], ["Hf", "1b", 0, 0.5, 0.4973], ["Zn", "1c", 0.5, 0, 0.3313], ["Zn", "1c", 0.5, 0, 0.6623], ["Zn", "1d", 0.5, 0.5, 0.1678], ["Al", "1d", 0.5, 0.5, 0.8319]], "relaxed_in": "r²SCAN", "starting_structure": "a calculated one from the Alexandria database"}, "values": {"mean_charges_e": {"Hf": 1.26, "Zn": -0.93, "Al": 0.28}, "charges_of_unlike_sites_e": {"Hf1": 1.23, "Hf2": 1.29, "Zn1": -0.64, "Zn2": -1.21, "Zn3": -0.96}, "mean_basin_volumes_Å3": {"Hf": 15.8, "Zn": 18.1, "Al": 14.2}}, "ground_state": {"method": "r²SCAN", "program": "our DFT code", "energy_above_hull_meV_per_atom": 5, "magnetic_order": "none"}, "run_times": {"this_property": ["Our DFT code, r²SCAN single point with Bader charges (6 atoms, 880 k-points): 43 s on 4 vCPUs (AMD EPYC)."]}}